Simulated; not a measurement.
{"formula": "BiGaAl2O6", "space_group": "C2/c", "property": "refractive index and optical absorption", "method": {"name": "r²SCAN by independent particles, moved to HSE06's gap, without excitons, local fields, phonons or spin–orbit coupling", "program": "dft", "known_error": "In our tests on 54 crystals with direct gaps over 1.2 eV, it missed the refractive index measured below the gap by 3% on average, while Abbe numbers were about a quarter too high, and absorption near the edge was often only half the measured."}, "notes": ["If p, d or f levels of Bi form a band edge, spin–orbit coupling mixes them, which can brighten a weak or forbidden transition, though not one that parity forbids, and can shrink the spread between polarisations.", "The onsets share the error of HSE06's gap. In our tests on 56 compounds of Tl, Pb or Bi, HSE06 without spin–orbit coupling missed the measured gap by 0.5 eV on average, and was usually too wide.", "Coordinates of k are in the reciprocal axes of the conventional cell.", "The remaining notes are on the crystal's structure and ground state.", "With spin–orbit coupling a gap in r²SCAN is usually too narrow, so it needn't be nearer the real one than the gap without."], "caution": "Some of these results are doubtful; see the notes after them.", "structure": {"cell": {"a": 8.661, "b": 10.683, "c": 6.055, "beta": 116.12}, "sites": [["Bi", "4e", 0, 0.1044, 0.25], ["Ga", "4e", 0, 0.7965, 0.25], ["Al", "8f", 0.1288, 0.4261, 0.1688], ["O", "8f", 0.1003, 0.2671, 0.059], ["O", "8f", 0.1199, 0.4514, 0.4595], ["O", "8f", 0.1317, 0.0782, 0.6875]], "relaxed_in": "r²SCAN", "starting_structure": "a calculated one from the Alexandria database"}, "values": {"refractive_index_at_long_wavelengths": 1.94, "electronic_permittivity": 3.76, "refractive_index_at_589_nm": 1.99, "refractive_index_at_589_nm_by_polarisation": {"at 10° from a": 1.94, "along b": 1.99, "at 16° from c": 2.03}, "birefringence_at_long_wavelengths": 0.099, "birefringence_at_589_nm": 0.095, "abbe_number": 26, "onset_of_direct_absorption_at_1_per_μm_eV": 4.14, "onset_above_band_gap_eV": 0.08, "onset_of_direct_absorption_at_10_per_μm_eV": 4.71, "direct_absorption_at_589_nm_per_μm": 0, "efficiency_of_an_ideal_solar_cell_0.5_μm_thick_by_direct_absorption_percent": 0.0}, "ground_state": {"method": "r²SCAN", "program": "dft", "energy_above_hull_meV_per_atom": 112, "magnetic_order": "none"}, "notes_on_the_results": {"notes": ["Every transition is moved up by 0.83 eV, which makes the least direct gap 4.14 eV, as in HSE06. The band gap in HSE06 is 4.06 eV, and without phonons nothing is absorbed between the two.", "The transition across r²SCAN's least direct gap, at a point near k = (0.73, 0.13, −0.14), is weak: its Kane energy 2|p|²/m is 0.47 eV, as a mean over polarisations. The first transition at that point whose mean Kane energy is 1 eV or more lies 1.94 eV higher.", "Some polarisation reaches 1 per μm at 4.14 eV, and at 4.52 eV all of them do, a spread of 0.38 eV. The first polarisation lies nearly perpendicular to the bc plane and the last at 7° from c, 87° apart.", "Up to 11 eV, the mean ε₂, smoothed by 0.1 eV, has peaks of 3.9 at 6.4 eV and 4.7 at 7.1 eV.", "Spin–orbit coupling, which is left out, narrows the least direct gap by 0.53 eV, and may move the onsets by as much.", "The remaining notes are on the crystal's structure and ground state.", "Without spin–orbit coupling, a wide gap in r²SCAN of an oxide of Bi is typically within about 10% of the measured edge of absorption."]}, "run_times": {"this_property": ["HSE06 single point with band energies (20 atoms, 3×3×3 k-mesh, bands at 9 k-points): 26 s on 16 vCPUs (AMD EPYC).", "r²SCAN single point with independent-particle optics, 2 runs (20 atoms, 80 k-points): 23 s (1 k-point for the optics, 31 empty bands) and 7.4 min (57 empty bands, k·p interpolation between the k-points) on 4 vCPUs (AMD EPYC).", "Together these used 38 vCPU-minutes."]}}